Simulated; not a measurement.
{"formula": "Pd5AgGa", "space_group": "P4/mmm", "property": "optical response and colour of a metal", "method": {"name": "r²SCAN", "program": "dft", "known_error": "In our tests on 21 metals, its reflectance near 633 nm missed the measured one by 4 percentage points in the median, but by 19 to 28 in copper, TiN and AuAl₂, and in an earlier test by 38 in VN."}, "notes": ["The spectrum is that of independent particles, without local fields or spin–orbit coupling. The free electrons' damping isn't calculated, but taken as 0.1 eV. The transitions between bands are smeared by 0.1 eV, and their lifetimes, which would smooth peaks and dips, are left out.", "A reflectance is a flat surface's at normal incidence, and the colour is that of its mirror reflection in daylight. They and ε are means over polarisations. The film is free-standing and has that mean ε, and the sunlight is AM1.5G. The sphere is far smaller than the wavelength, and a value for a range is a mean over photon energy.", "The lowest plasmon is taken as the first energy at which ε₁ rises through zero with an ε₂ under 2, or under 5 if that zero is sharp."], "structure": {"cell": {"a": 4.002, "c": 6.939}, "sites": [["Pd", "1a", 0, 0, 0], ["Pd", "4i", 0, 0.5, 0.2861], ["Ag", "1c", 0.5, 0.5, 0], ["Ga", "1b", 0, 0, 0.5]], "relaxed_in": "r²SCAN", "starting_structure": "a calculated one from the Alexandria database"}, "values": {"unscreened_plasma_energy_of_free_electrons_eV": 5.33, "least_unscreened_plasma_energy_over_polarisations_eV": 4.78, "polarisation_of_plasmon_and_onset": "across c", "lowest_plasmon_eV": null, "interband_onset_eV": null, "reflectance_percent": {"450 nm": 52, "550 nm": 57, "633 nm": 60, "650 nm": 61}, "permittivity_at_633_nm": {"ε1": -6.9, "ε2": 17}, "interband_ε2": {"0.5 eV": 42, "0.75 eV": 38, "1 eV": 30, "1.25 eV": 26, "1.5 eV": 23, "2 eV": 17, "3 eV": 10, "5 eV": 5.1}, "plasmonic_quality_−ε1/ε2_at_633_nm": 0.39, "colour_CIELAB": {"L*": 81, "a*": 0, "b*": 4, "C*": 4}, "sunlight_absorbed_by_an_opaque_piece_percent": 37, "daylight_through_a_10_nm_film_percent": 27, "width_of_hyperbolic_range_eV": 0.0, "absorption_of_a_small_sphere_in_water_um2_per_um3": {"400 to 700 nm": 20, "700 to 1350 nm": 5.3}, "mean_interband_ε2_from_800_to_2500_nm": 32}, "ground_state": {"method": "r²SCAN", "program": "dft", "energy_above_hull_meV_per_atom": 80, "magnetic_order": "none"}, "notes_on_the_results": {"notes": ["The free electrons' plasma energy is 5.33 eV (5.6 across c and 4.8 along c). The plasmon is given for light polarised across c, where the crystal conducts best. That polarisation's ε₁ first rises through zero at 7.07 eV, but with an ε₂ of 2.5 that is too damped to count as a plasmon. With such a loss a zero counts only if its width is under a fifth of its energy, and this one's width is 4.31 eV. That polarisation has no plasmon up to 24 eV.", "For light polarised across c, the ε₂ of the transitions between bands is already over 1 at 0.3 eV, the lowest energy that is looked at, so no onset is given.", "At 633 nm, depending on the polarisation, it reflects 61% across c and 59% along c, a contrast of 2 points.", "The absorption of a small sphere of it in water has no strong, clear peak between 0.5 and 5 eV, but rises to 93 μm² per μm³ by 5 eV. The sphere's plasmon needs ε₁ near −3.5 and a small ε₂.", "From 6.85 eV to 7.06 eV, ε₁ is negative for one polarisation and positive for another. But to count as hyperbolic it has to be larger in size than ε₂ in both, and no such range is 0.05 eV wide. Within that stretch it comes nearest at 6.95 eV, where ε is −0.14 + 2.6i across c and 0.14 + 2.6i along c."]}, "run_times": {"this_property": ["r²SCAN single point with independent-particle optics (7 atoms, 512 k-points, 122 bands, k·p interpolation between the k-points): 1.9 min on 4 vCPUs (AMD EPYC)."]}}